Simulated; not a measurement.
{"formula": "Ti2CrNi", "space_group": "Fm-3m", "property": "optical response and colour of a metal", "method": {"name": "r²SCAN", "program": "dft", "known_error": "In our tests on 21 metals, its reflectance near 633 nm missed the measured one by 4 percentage points in the median, but by 19 to 28 in copper, TiN and AuAl₂, and in an earlier test by 38 in VN."}, "notes": ["The spectrum is that of independent particles, without local fields or spin–orbit coupling. The free electrons' damping isn't calculated, but taken as 0.1 eV. The transitions between bands are smeared by 0.1 eV, and their lifetimes, which would smooth peaks and dips, are left out.", "A reflectance is a flat surface's at normal incidence, and the colour is that of its mirror reflection in daylight. They and ε are means over polarisations. The film is free-standing and has that mean ε, and the sunlight is AM1.5G. The sphere is far smaller than the wavelength, and a value for a range is a mean over photon energy. The dip is the lowest clear local minimum from 390 to 750 nm, and its place is only rough.", "These are the figures of the magnetic order that is given, and can change much with that order. The plasma energy and colour can be far off if the moments are false.", "The lowest plasmon is taken as the first energy at which ε₁ rises through zero with an ε₂ under 2, or under 5 if that zero is sharp. The strongest peak of energy loss can lie far higher. Over 8 eV ε₁ often grazes zero, so the plasmon can be many eV wide, and another zero could have counted. Its energy hasn't been tested against measurement.", "The remaining notes are on the crystal's structure and ground state.", "r²SCAN puts the magnetic metals Cr, Fe and Co too low in energy beside many of their compounds, so one that has been made can seem unstable, most of all where that element is among its competing phases."], "caution": "The crystal's structure or ground state is in some doubt; see the notes after the results.", "structure": {"cell": {"a": 5.981}, "sites": [["Ti", "8c", 0.25, 0.25, 0.25], ["Cr", "4a", 0, 0, 0], ["Ni", "4b", 0.5, 0.5, 0.5]], "relaxed_in": "r²SCAN", "starting_structure": "a calculated one from the Alexandria database"}, "values": {"unscreened_plasma_energy_of_free_electrons_eV": 3.11, "lowest_plasmon_eV": 9.87, "interband_onset_eV": null, "reflectance_percent": {"450 nm": 56, "550 nm": 55, "633 nm": 57, "650 nm": 58}, "permittivity_at_633_nm": {"ε1": -1.5, "ε2": 22}, "dip_in_reflectance": {"wavelength_nm": 580, "reflectance_percent": 53}, "interband_ε2": {"0.5 eV": 105, "0.75 eV": 85, "1 eV": 60, "1.25 eV": 40, "1.5 eV": 37, "2 eV": 22, "3 eV": 22, "5 eV": 10}, "plasmonic_quality_−ε1/ε2_at_633_nm": 0.07, "colour_CIELAB": {"L*": 79, "a*": -1, "b*": -1, "C*": 2}, "sunlight_absorbed_by_an_opaque_piece_percent": 37, "daylight_through_a_10_nm_film_percent": 18, "absorption_of_a_small_sphere_in_water_um2_per_um3": {"400 to 700 nm": 11, "700 to 1350 nm": 3.7}, "mean_interband_ε2_from_800_to_2500_nm": 62}, "ground_state": {"method": "r²SCAN", "program": "dft", "energy_above_hull_meV_per_atom": 100, "magnetic_order": "ferrimagnetic", "kind_of_order_is_decided_in_this_method": false}, "notes_on_the_results": {"notes": ["The mean ε₁ first rises through zero at 0.29 eV, but with an ε₂ of 152 that is too damped to count as a plasmon. The lowest zero that is sharp, or has little loss, is the plasmon at 9.87 eV.", "The mean ε₂ of the transitions between bands is already over 1 at 0.3 eV, the lowest energy that is looked at, so no onset is given. A clear window, in which it stays under 1 just above the plasmon, is looked for only where the plasmon lies under 5 eV.", "The absorption of a small sphere of it in water has no strong, clear peak between 0.5 and 5 eV, but rises to 47 μm² per μm³ by 5 eV. The sphere's plasmon needs ε₁ near −3.5 and a small ε₂.", "The remaining notes are on the crystal's structure and ground state.", "The magnetic order is undecided, since the lowest states are too close to rank with confidence. DFT often gives a metal weak moments that the real one lacks, so this one's may not be real."]}, "run_times": {"this_property": ["r²SCAN single point with independent-particle optics (4 atoms, 16×16×16 k-mesh, 68 bands, k·p interpolation between the k-points, spin-polarised): 82 s on 4 vCPUs (Intel Xeon)."]}}